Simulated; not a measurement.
{"formula": "NiRhBi6", "space_group": "C2/m", "property": "orbital make-up of the electronic states", "method": {"name": "r²SCAN+rVV10, with Löwdin's projections of the states", "program": "our DFT code", "known_error": "In our tests on 61 crystals, our DFT code and VASP agreed within 0.05 eV on a centre and 1 point on a share nine times in ten, but another choice of orbitals often changes a share by 10 to 60% of itself, and typically moves a centre by 0.1 eV, or by 0.3 for an early metal's d and 0.7 for a metal's p."}, "notes": ["Our DFT code projects the states on free atoms' orbitals, made orthogonal by Löwdin's method, and our own script averages over energy, so counts and shares are approximate.", "A shell's centre is the mean energy of the middle 80% of its filled states, over all its element's atoms, and its marks are the means around their 10% and 90% points. Its count includes its share of the bonds, so a formally empty shell has one too.", "Energies are from the Fermi level, and states are counted down to −12 eV, or −17 for Bi 6s and Bi 6p. A shell may have gaps between its marks, so its centre is a mean and needn't be a level. Weight in a distant band can pull a mark far out, and the centre too.", "Densities of states are of both spins, and are converged to about 5%, except beside narrow peaks and in dips. Those at the Fermi level are averaged over about 0.1 eV, so beside a steep edge they take in its tail.", "The rest of the states lies in shells that aren't named, such as most elements' outer s, or in no orbital, as between the atoms. Most metals' empty p shells aren't projected on, so their neighbours' counts and shares take in part of that weight.", "These states are calculated without spin–orbit coupling, which would split Bi 6p."], "values": {"filled_shells": {"Ni 3d": {"electrons_per_atom": 8.9, "centre_eV": -2.24, "lower_mark_eV": -3.3, "upper_mark_eV": -1.4}, "Rh 4d": {"electrons_per_atom": 8.4, "centre_eV": -2.71, "lower_mark_eV": -4.3, "upper_mark_eV": -1.4}, "Bi 6s": {"electrons_per_atom": 1.8, "centre_eV": -11.09, "lower_mark_eV": -12.7, "upper_mark_eV": -7.1}, "Bi 6p": {"electrons_per_atom": 3.2, "centre_eV": -2.98, "lower_mark_eV": -6.5, "upper_mark_eV": -0.9}}, "states_at_the_fermi_level_per_eV_per_atom": 0.41, "mean_states_per_eV_per_atom_in_ranges_from_the_fermi_level": {"−1.5 to 0 eV": 0.55, "−0.3 to 0 eV": 0.35, "0 to 0.3 eV": 0.5, "0 to 1.5 eV": 0.45}, "shares_at_the_fermi_level_percent": {"Bi 6p": 53, "Ni 3d": 18, "Rh 4d": 15, "Bi 6s": 11, "the rest": 4}, "states_at_the_fermi_level_per_eV_per_atom_of_its_element": {"Ni 3d": 0.59, "Rh 4d": 0.48, "Bi 6s": 0.059, "Bi 6p": 0.29}}, "structure": {"cell": {"a": 13.552, "b": 9.611, "c": 9.589, "beta": 134.92}, "sites": [["Ni", "4e", 0.25, 0.25, 0], ["Rh", "4f", 0.25, 0.25, 0.5], ["Bi", "4i", 0.1562, 0, 0.3191], ["Bi", "4i", 0.1626, 0, 0.9935], ["Bi", "8j", 0.0037, 0.3336, 0.6635], ["Bi", "8j", 0.1662, 0.3404, 0.1626]], "relaxed_in": "r²SCAN+rVV10", "starting_structure": "a calculated one from the Alexandria database"}, "ground_state": {"method": "r²SCAN+rVV10", "program": "our DFT code", "energy_above_hull_meV_per_atom": 18, "magnetic_order": "none"}, "notes_on_the_results": {"notes": ["Within 1.5 eV of the Fermi level the density of states, per eV and atom and averaged over about 0.1 eV, is highest (1.19) at the lower end of that range. Within 1.5 eV of the Fermi level it is lowest (0.16) at −0.35 eV."]}, "run_times": {"this_property": ["Our DFT code, r²SCAN+rVV10 single point with density of states (16 atoms, 6×6×6 k-mesh, 10×10×10 k-mesh for the density of states): 3.3 min on 16 vCPUs (Intel Xeon)."]}}